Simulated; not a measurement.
{"material": "amorphous SiO₂/largely crystalline HfO₂ with an oxide layer of 75% Dy and 25% Ce", "family": "dipole layers between amorphous silica and largely crystalline hafnia", "design": {"dopant": "Ce", "codopant": "Dy", "share": 75}, "added_cations_1e14_per_cm2": {"Ce": 1.81, "Dy": 5.44}, "method": "Learned potentials made this structure. NEP89 quenched the two films, and PET-MAD relaxed them, and then, with every mass set to 25 u, melted the middle of the stack at 5000 K, held it at 3200 K for 4.5 ps, cooled it to 1400 K in 9 ps and then to 100 K, and relaxed it. r²SCAN in our DFT code at 500 eV (PAW, Γ point, dipole correction) then relaxed it for up to 12 steps, towards 0.12 eV/Å. Atoms tagged 0 stayed where the potentials put them, and those tagged 2 moved as one body. The undoped stacks' and crystalline oxides' values were calculated beforehand in our DFT code, with the same PAW files. A threshold shift is the vacuum step of a blank, which is the same stack with a layer of HfO₂, less this stack's. The learned potential is poor for open 4f shells, so it melted Y in place of Dy, and only the DFT relaxation tells the two apart. There Dy is trivalent, with its 4f electrons held in the core, so their levels are left out of the gap.", "check_against_measurements": "This method missed its check: for six elements, differences between mean shifts were 0.32 V off, where 0.25 was allowed and predicting no change gives 0.44. That supports a large change's direction, and not its size. The other quantities are unchecked. No measured shift was compared for Ce. Measured with Dy alone, in other stacks: about −0.25 V from a 1 nm cap, of which an unknown share reached the interface (Van Elshocht et al., Journal of Vacuum Science and Technology B 27, 209, 2009).", "limits": "There is no silicon channel, gate metal or fixed charge, and the layer was put at the interface by hand. The potentials have no explicit long-range electrostatics. PET-MAD's energies favour large dipoles more than r²SCAN's do, so it probably exaggerates differences between layers. The slab's free faces can set its gap. The melt's height is fixed by an assumed volume for each oxide, which the added thickness mostly repeats.", "note": "This is one small glass. Its step scatters from glass to glass by 0.6 to 1.2 V, depending on the layer, so only the mean of many is a prediction. A state's shares are as our DFT code divides it among the atoms, and another division would give other shares.", "caution": "Some of these results are doubtful; see the notes after them.", "zero_of_the_shifts": "The blank only adds HfO₂ to HfO₂, which should shift nothing, yet its vacuum step lies 0.26 ± 0.05 V from that of the stack with no layer, for an unknown cause. So the zero of these shifts is unsure by about that much, and those from the blank were mostly more negative than the measured ones.", "threshold_shift_of_all_cells_V": {"mean": -0.515, "standard_error": 0.065, "cells": 123, "mean_from_the_stack_with_no_layer": -0.246}, "r2SCAN": {"vacuum_step_hafnia_less_silica_eV": -1.004, "slab_gap_eV": 0.494, "highest_filled_state_shares": {"O": 0.95, "Si": 0.04, "Hf": 0.0, "Dy": 0.01, "Ce": 0.0}, "lowest_empty_state_shares": {"O": 0.03, "Si": 0.0, "Hf": 0.0, "Dy": 0.0, "Ce": 0.97}, "threshold_shift_V": -0.366, "largest_force_left_eV_per_angstrom": 0.082, "dopants": {"Ce": {"effective_coordination_number": 4.1, "oxygen_bond_angstrom": 2.181, "share_of_its_oxygens_on_Si": 0.67, "share_of_its_oxygens_on_Hf": 0.44}, "Dy": {"effective_coordination_number": 5.18, "oxygen_bond_angstrom": 2.258, "share_of_its_oxygens_on_Si": 0.53, "share_of_its_oxygens_on_Hf": 0.57}}, "Si_O_Si_bridges": 36, "oxygens_on_one_Si": 24, "O_O_bonds": 0}, "structure_from_the_learned_potentials": {"cell_angstrom": [10.5, 10.5, 29.0], "elements": "O O Si O O O O Si Si O O Si O O O Si O O Si Si Si O O Si O O O Si O O Si Si O O O O O Si Si O O O Si Si O O Si O O Si O O O O O O O O O Si O Si Si O O O O Si Si O O Si Hf O O O Hf Hf O O O Hf O Hf O Hf Hf O O Hf Hf O O O O Hf O O O O Hf Hf O Hf Hf O O O O O O O O O Hf Hf Hf Hf O O O O O Hf O O Hf O O O O Hf O O O Hf Hf O O O Hf O O O O O Dy Ce O Dy O Dy O Ce Dy O O Dy O O O Dy O O O", "tags": "100010111010110001101101111100110011101101010001000101011110010100001000112212121111212222222122211212122112112211121222122111111112122211221221111111111111111111111", "positions_angstrom": [[10.007, 0.247, 15.634], [0.514, 7.755, 7.898], [7.578, 5.099, 5.937], [5.448, 2.96, 7.291], [4.655, 9.822, 18.183], [6.96, 9.418, 5.72], [2.032, 4.76, 11.562], [3.019, 5.116, 10.284], [2.659, 0.53, 9.37], [1.35, 4.02, 5.352], [1.416, 2.122, 15.188], [0.034, 3.964, 6.337], [1.307, 1.311, 9.869], [7.716, 2.345, 15.651], [3.249, 5.728, 5.583], [6.077, 6.374, 8.191], [7.47, 6.648, 5.363], [9.821, 6.28, 9.536], [0.677, 0.767, 14.578], [3.808, 7.034, 6.347], [6.76, 2.315, 11.274], [7.583, 2.619, 12.605], [5.039, 7.69, 5.518], [0.509, 5.134, 12.198], [2.38, 5.331, 15.931], [7.355, 8.084, 12.587], [7.828, 1.531, 10.244], [5.888, 5.212, 11.054], [6.71, 7.757, 7.624], [0.316, 5.029, 7.528], [7.94, 0.259, 9.156], [4.14, 0.663, 11.908], [4.504, 6.445, 7.721], [2.979, 3.756, 7.424], [0.144, 1.004, 13.075], [1.086, 0.162, 18.036], [1.035, 4.973, 13.811], [4.164, 3.02, 8.248], [9.019, 6.688, 15.921], [10.238, 3.747, 11.807], [4.05, 3.232, 5.1], [2.062, 5.971, 9.273], [5.555, 2.891, 5.685], [7.082, 8.5, 14.079], [9.461, 0.794, 8.531], [3.743, 1.508, 8.656], [9.966, 0.881, 7.001], [8.195, 9.374, 9.87], [0.534, 10.145, 6.689], [2.902, 4.169, 5.833], [2.411, 9.718, 8.428], [6.442, 6.231, 9.798], [6.595, 4.036, 5.173], [6.644, 5.366, 12.439], [0.008, 2.388, 6.725], [3.465, 1.479, 17.58], [4.34, 9.9, 12.864], [4.319, 5.725, 11.085], [2.399, 7.284, 14.058], [0.559, 6.25, 8.539], [9.084, 4.483, 5.771], [4.613, 0.545, 16.999], [1.488, 8.949, 7.342], [6.23, 3.678, 10.532], [8.576, 0.774, 6.191], [6.12, 1.372, 5.51], [6.996, 5.216, 7.472], [7.029, 0.372, 6.446], [1.508, 6.198, 14.828], [2.605, 8.134, 6.457], [6.599, 0.377, 8.07], [6.583, 7.89, 5.999], [1.814, 5.661, 18.521], [4.686, 3.877, 14.894], [6.596, 5.556, 23.892], [1.676, 0.308, 22.086], [4.432, 3.61, 19.744], [2.788, 9.055, 22.368], [0.305, 2.113, 19.547], [9.453, 3.806, 21.887], [6.025, 7.767, 18.829], [5.098, 8.008, 16.786], [3.178, 8.757, 20.232], [9.787, 3.945, 19.748], [4.153, 2.058, 23.856], [7.949, 0.47, 15.883], [0.201, 0.304, 23.473], [4.206, 0.308, 21.892], [9.402, 2.057, 23.847], [2.79, 2.057, 22.377], [8.037, 5.555, 22.364], [9.4, 5.56, 23.843], [6.597, 9.051, 23.892], [3.169, 8.41, 16.344], [1.344, 2.056, 23.9], [5.452, 0.302, 23.477], [4.204, 3.805, 21.893], [6.152, 1.029, 17.264], [0.931, 7.435, 18.251], [6.923, 3.803, 22.085], [9.856, 7.386, 19.689], [5.451, 7.303, 23.47], [8.895, 6.998, 17.58], [5.451, 3.804, 23.478], [8.039, 2.055, 22.37], [5.723, 3.833, 17.87], [2.967, 2.166, 20.274], [1.674, 3.806, 22.087], [0.421, 5.687, 20.062], [0.202, 9.193, 20.069], [9.451, 7.304, 21.881], [6.924, 0.304, 22.083], [5.569, 5.346, 19.978], [10.198, 6.477, 12.137], [7.149, 2.37, 18.483], [0.199, 3.805, 23.476], [4.357, 4.791, 16.63], [2.787, 5.557, 22.37], [1.343, 5.558, 23.894], [9.455, 0.309, 21.885], [7.277, 10.108, 14.299], [4.202, 7.303, 21.886], [6.596, 2.052, 23.896], [6.756, 9.705, 18.715], [8.327, 2.071, 20.235], [0.485, 4.246, 18.021], [9.75, 0.408, 19.754], [8.13, 9.116, 20.092], [2.995, 5.525, 20.242], [3.828, 3.864, 9.615], [4.453, 10.493, 15.542], [0.198, 7.305, 23.468], [5.524, 8.133, 14.726], [1.67, 7.306, 22.076], [4.154, 9.053, 23.843], [8.037, 9.054, 22.362], [3.521, 9.01, 14.355], [6.931, 9.14, 16.896], [6.921, 7.305, 22.075], [1.345, 9.052, 23.892], [4.439, 6.995, 19.875], [9.403, 9.056, 23.838], [4.152, 5.558, 23.848], [5.812, 6.15, 16.501], [5.55, 1.275, 11.415], [5.694, 2.071, 19.782], [1.438, 2.39, 17.477], [10.176, 1.781, 11.157], [0.187, 6.913, 15.566], [1.046, 8.954, 16.647], [8.451, 5.257, 15.522], [8.51, 7.374, 10.904], [1.725, 10.013, 14.672], [2.787, 0.164, 19.541], [7.128, 4.017, 14.248], [3.125, 3.97, 18.108], [3.384, 10.456, 10.67], [7.153, 5.677, 18.334], [3.766, 6.572, 17.992], [8.414, 5.731, 20.178], [8.403, 3.881, 18.312], [2.784, 3.388, 13.84], [8.388, 0.528, 18.16], [3.264, 1.846, 12.582], [8.267, 7.843, 15.069]]}, "structure_after_r2SCAN": {"cell_angstrom": [10.5, 10.5, 29.0], "elements": "O O Si O O O O Si Si O O Si O O O Si O O Si Si Si O O Si O O O Si O O Si Si O O O O O Si Si O O O Si Si O O Si O O Si O O O O O O O O O Si O Si Si O O O O Si Si O O Si Hf O O O Hf Hf O O O Hf O Hf O Hf Hf O O Hf Hf O O O O Hf O O O O Hf Hf O Hf Hf O O O O O O O O O Hf Hf Hf Hf O O O O O Hf O O Hf O O O O Hf O O O Hf Hf O O O Hf O O O O O Dy Ce O Dy O Dy O Ce Dy O O Dy O O O Dy O O O", "tags": "100010111010110001101101111100110011101101010001000101011110010100001000112212121111212222222122211212122112112211121222122111111112122211221221111111111111111111111", "positions_angstrom": [[10.118, 0.269, 15.333], [0.514, 7.755, 7.898], [7.578, 5.099, 5.937], [5.448, 2.96, 7.291], [4.768, 9.854, 17.965], [6.96, 9.418, 5.72], [2.014, 4.732, 11.479], [3.032, 5.138, 10.243], [2.635, 0.551, 9.334], [1.35, 4.02, 5.352], [1.526, 2.167, 14.945], [0.034, 3.964, 6.337], [1.287, 1.399, 9.72], [7.873, 2.4, 15.678], [3.249, 5.728, 5.583], [6.077, 6.374, 8.191], [7.47, 6.648, 5.363], [9.82, 6.217, 9.516], [0.807, 0.816, 14.323], [3.808, 7.034, 6.347], [6.747, 2.369, 11.196], [7.53, 2.618, 12.56], [5.039, 7.69, 5.518], [0.494, 5.194, 12.095], [2.511, 5.361, 15.677], [7.354, 8.089, 12.415], [7.847, 1.615, 10.17], [5.894, 5.267, 11.049], [6.71, 7.757, 7.624], [0.316, 5.029, 7.528], [7.928, 0.296, 9.14], [4.195, 0.708, 11.81], [4.504, 6.445, 7.721], [2.979, 3.756, 7.424], [0.258, 1.107, 12.823], [1.186, 0.229, 17.73], [1.025, 4.99, 13.685], [4.164, 3.02, 8.248], [9.128, 6.791, 15.713], [10.152, 3.859, 11.659], [4.05, 3.232, 5.1], [2.074, 6.002, 9.243], [5.555, 2.891, 5.685], [7.142, 8.558, 13.898], [9.461, 0.794, 8.531], [3.743, 1.508, 8.656], [9.966, 0.881, 7.001], [8.217, 9.431, 9.868], [0.534, 10.145, 6.689], [2.902, 4.169, 5.833], [2.411, 9.718, 8.428], [6.45, 6.275, 9.796], [6.595, 4.036, 5.173], [6.611, 5.384, 12.452], [0.008, 2.388, 6.725], [3.579, 1.514, 17.346], [4.537, 9.935, 12.698], [4.312, 5.754, 11.064], [2.476, 7.282, 13.792], [0.559, 6.25, 8.539], [9.084, 4.483, 5.771], [4.725, 0.568, 16.788], [1.488, 8.949, 7.342], [6.259, 3.758, 10.483], [8.576, 0.774, 6.191], [6.12, 1.372, 5.51], [6.996, 5.216, 7.472], [7.029, 0.372, 6.446], [1.591, 6.235, 14.624], [2.605, 8.134, 6.457], [6.599, 0.377, 8.07], [6.583, 7.89, 5.999], [1.996, 5.729, 18.307], [4.812, 3.923, 14.709], [6.867, 5.611, 23.63], [1.948, 0.363, 21.824], [4.672, 3.626, 19.478], [3.059, 9.11, 22.106], [0.555, 2.154, 19.277], [9.725, 3.861, 21.625], [6.204, 7.846, 18.599], [5.193, 8.09, 16.575], [3.391, 8.827, 19.981], [9.981, 4.009, 19.489], [4.425, 2.113, 23.594], [8.071, 0.473, 15.672], [0.473, 0.36, 23.211], [4.478, 0.364, 21.63], [9.674, 2.113, 23.585], [3.062, 2.113, 22.115], [8.309, 5.61, 22.102], [9.672, 5.616, 23.581], [6.869, 9.106, 23.63], [3.231, 8.421, 16.086], [1.616, 2.111, 23.638], [5.724, 0.357, 23.215], [4.476, 3.86, 21.631], [6.259, 1.044, 17.02], [1.118, 7.506, 18.007], [7.194, 3.858, 21.823], [10.071, 7.474, 19.45], [5.722, 7.358, 23.208], [9.058, 7.153, 17.351], [5.723, 3.859, 23.216], [8.311, 2.11, 22.108], [5.922, 3.901, 17.555], [3.221, 2.177, 20.01], [1.945, 3.861, 21.824], [0.631, 5.758, 19.83], [0.461, 9.304, 19.804], [9.723, 7.36, 21.619], [7.195, 0.359, 21.82], [5.779, 5.395, 19.674], [10.243, 6.572, 12.059], [7.372, 2.446, 18.093], [0.47, 3.861, 23.213], [4.513, 4.883, 16.423], [3.059, 5.612, 22.108], [1.615, 5.613, 23.632], [9.727, 0.364, 21.623], [7.342, 10.172, 14.074], [4.473, 7.358, 21.624], [6.868, 2.107, 23.634], [6.91, 9.772, 18.494], [8.578, 2.141, 19.934], [0.667, 4.326, 17.782], [9.919, 0.481, 19.465], [8.366, 9.188, 19.817], [3.213, 5.587, 19.997], [3.848, 3.877, 9.604], [4.545, 10.456, 15.356], [0.47, 7.36, 23.205], [5.61, 8.168, 14.526], [1.942, 7.361, 21.813], [4.425, 9.109, 23.58], [8.309, 9.11, 22.1], [3.614, 9.004, 14.113], [7.055, 9.209, 16.663], [7.193, 7.36, 21.813], [1.617, 9.108, 23.63], [4.644, 7.037, 19.629], [9.674, 9.111, 23.576], [4.424, 5.613, 23.586], [5.952, 6.242, 16.269], [5.538, 1.32, 11.152], [5.96, 2.136, 19.461], [1.598, 2.476, 17.211], [10.158, 1.898, 10.974], [0.292, 6.981, 15.344], [1.139, 8.997, 16.375], [8.532, 5.352, 15.402], [8.53, 7.418, 10.791], [1.844, 10.056, 14.375], [2.815, 0.187, 19.281], [7.167, 4.056, 14.206], [3.304, 4.027, 17.876], [3.256, 10.508, 10.692], [7.351, 5.758, 18.067], [3.922, 6.654, 17.746], [8.639, 5.806, 19.912], [8.604, 3.977, 18.057], [2.883, 3.512, 13.692], [8.55, 0.55, 17.873], [3.404, 1.907, 12.539], [8.382, 7.934, 14.841]]}, "notes_on_the_results": {"known_limit": "Where our DFT code holds a lanthanide's 4f shell in the core, it uses pslibrary's PAW files with an added f projector. That projector was set by agreement with VASP, so a repeat in VASP isn't wholly independent. "}, "run_times": ["melt and quench of 2 cells with the learned potential PET-MAD, 64 runs (165 atoms): 2,135 to 6,013 s each on 4 vCPUs (AMD EPYC, Intel Xeon).", "r²SCAN relaxation in our DFT code, 128 runs (165 atoms): 300 to 4,334 s each on 16 vCPUs (AMD EPYC, Intel Xeon).", "HSE06 single point in our DFT code, 4 runs (165 atoms): 596 to 1,143 s each on 16 vCPUs (AMD EPYC, Intel Xeon)."]}